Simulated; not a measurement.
{"formula": "SrBi2O6", "space_group": "P-31m", "property": "point defect", "of": {"defect": "interstitial O"}, "method": {"name": "HSE06 supercell at one k-point, with the atoms held where r²SCAN left them after a search in PBEsol, and corrected for its size", "program": "VASP 6.6.1, with our DFT code for the band gap and the permittivities, and pydefect 0.10.1 for the correction", "known_error": "This sort of defect wasn't checked systematically, but donors' levels deeper than 0.1 eV were 0.3 eV from measured ones on average, and anion vacancies' 0.5 eV."}, "notes": ["Charges from +4 to −2 were calculated, in a supercell of 54 atoms whose images lie 9.6 Å apart. There, at one mean-value k-point, away from Γ, VASP relaxed 23 defect structures with PBEsol, and then, with r²SCAN, the best at each charge that the defect held. A relaxation stops, often at its first step in the second functional, once it is predicted to gain under 4 meV more in the first or 8 meV in the second, and that gain is counted. One that runs out of steps may have up to 50 meV left. The size correction (after Kumagai and Oba) uses a static permittivity of 7.7 to 12.4 by axis.", "Each charge's spin was chosen in PBEsol, at a k-point that splits degenerate levels, so a higher one may be the true one. Only its likeliest places were calculated, so a lower one may have been missed. Only the nearest neighbours are listed, so longer bonds may be left out.", "The remaining notes are on the crystal's structure and ground state.", "The gap in r²SCAN is typically 20 to 30% too narrow, by our tests."], "caution": "Some of these results are doubtful; see the notes after them.", "values": {"host_band_gap_eV": 2.77, "stable_charges": [3, 2, 1, 0], "transition_levels": [{"charges": "+3/+2", "above_valence_band_eV": 0.79, "below_conduction_band_eV": 1.98}, {"charges": "+2/+1", "above_valence_band_eV": 0.98, "below_conduction_band_eV": 1.79}, {"charges": "+1/0", "above_valence_band_eV": 1.87, "below_conduction_band_eV": 0.9}]}, "structure": {"cell": {"a": 5.571, "c": 5.369}, "sites": [["Sr", "1a", 0, 0, 0], ["Bi", "2d", "1/3", "2/3", 0.5], ["O", "6k", 0.3706, 0, 0.2831]], "relaxed_in": "r²SCAN", "starting_structure": "a measured one from the Crystallography Open Database"}, "ground_state": {"method": "r²SCAN", "program": "our DFT code", "energy_above_hull_meV_per_atom": 21, "magnetic_order": "none"}, "notes_on_the_results": {"notes": ["VASP then ran HSE06 on five of the defect's structures and on the perfect cell, with the atoms held. Those are the states that were stable in r²SCAN or might become so, and the hybrid hasn't tested any other charge. The valence-band top is the perfect cell's highest level, moved by r²SCAN's step from its k-point to the true top, and the gap of 2.8 eV is HSE06's by our DFT code. These values leave out spin–orbit coupling, which widens the ground state's gap by 0.04 eV.", "As the Fermi level rises through the gap, the defect's charge goes from +3 to +2, then +1, then 0. (+3/+2) lies 0.79 eV above the valence-band top and 1.98 eV below the conduction-band bottom. (+2/+1) lies 0.98 eV above the valence-band top and 1.79 eV below the conduction-band bottom. (+1/0) lies 1.87 eV above the valence-band top and 0.90 eV below the conduction-band bottom. No negative state was found to be stable in the gap.", "Counting from the valence-band top, the study from r²SCAN's energies, in the same gap, has (+3/+2) at 0.72 eV; (+2/+1) at 0.98 eV; (+1/0) at 1.80 eV.", "At a charge of 0, it has 1 O at 1.44 Å. At a charge of +1, with one unpaired electron and 93% of the atoms' spin on two O, it has 1 O at 1.34 Å, and one O atom has moved 0.7 Å away from it. At a charge of +2, it has 2 O at 1.46 Å. At a charge of +3, with one unpaired electron and 92% of the atoms' spin on three O, it has 2 O at 1.36 Å.", "At a charge of +1, HSE06 leaves a force of 1.6 eV/Å, net of any in the perfect cell, on an atom, so that state might gain up to some tenths of an eV by relaxing.", "The charge +2 is stable by only 0.09 eV, which is within this method's error, so it may not be stable at all. In the study in r²SCAN, the last hole at a charge of +3 is bound hardly more deeply, if at all, than one that traps itself in the perfect crystal, which gains 0.58 eV with its self-interaction avoided. So it may belong or pass to the host, and that charge may not be stable. In such a compound of Bi, HSE06's gap may be too wide as well as too narrow, and the levels' depths err with it.", "The remaining notes are on the crystal's structure and ground state.", "Learned potentials relaxed some other structures of this formula and put them higher, and DFT didn't calculate them, so one may still be lower."]}, "run_times": {"this_property": ["Our DFT code, r²SCAN single point (9 atoms, 80 k-points): 3 s on 4 vCPUs (AMD EPYC 9R45).", "Our DFT code, HSE06 single point with band energies (9 atoms, 80 k-points, bands at 1 k-point): 21 s on 16 vCPUs (AMD EPYC).", "Our DFT code, r²SCAN single point with band energies (9 atoms, 150 k-points, bands at 4 k-points): 7 s on 4 vCPUs (AMD EPYC).", "Our DFT code, r²SCAN DFPT Γ-point phonons, permittivity and Born charges with their ground state (9 atoms, 5×5×5 k-mesh, further k-points of its own for the field's response): 19 s on 16 vCPUs (AMD EPYC).", "pydefect, finite-size charge corrections, 28 runs: 1 to 3 s each on 4 vCPUs, summing to 62 s.", "Its runs, timed or not, include those on the perfect crystal, and the semilocal search for the defect's structures."]}}